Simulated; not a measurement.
{"formula": "TiWP", "space_group": "P-62m", "property": "electric field gradients and quadrupole couplings", "method": {"name": "r²SCAN", "program": "dft", "known_error": "In our tests on 74 crystals, 83 quadrupole couplings of various elements lay typically 10% from the measured ones, and within 25% four times in five, though small ones can be far off."}, "notes": ["The gradients are for atoms at rest. Vzz is the tensor's principal value of largest size. A coupling is the size of eQVzz/h, for the isotope's tabulated quadrupole moment Q (Stone, IAEA, INDC(NDS)-0833, 2021). A site's number counts its element's sites in the structure's order.", "Spin–orbit coupling is left out, which can move the gradients at and beside W. In our tests it moved some heavy elements' by next to nothing, and Bi's in Bi₂Se₃ by over half.", "We haven't compared a gradient at W with measurement, so the known error doesn't cover it."], "caution": "Some of these results are doubtful; see the notes after them.", "structure": {"cell": {"a": 6.728, "c": 3.279}, "sites": [["Ti", "3f", 0.4027, 0, 0], ["W", "3g", 0.7411, 0, 0.5], ["P", "1a", 0, 0, 0], ["P", "2d", "1/3", "2/3", 0.5]], "relaxed_in": "r²SCAN", "starting_structure": "a calculated one from the Alexandria database"}, "values": {"sites": {"Ti": {"Vzz_1e21_V_per_m2": -3.63, "asymmetry": 0.97, "Vzz_axis": "at right angles to c (towards a neighbouring P)", "isotope": "49Ti", "quadrupole_coupling_size_MHz": 21.7, "highest_NQR_line_MHz": 4.18}, "W": {"Vzz_1e21_V_per_m2": 9.12, "asymmetry": 0.34}, "P1": {"Vzz_1e21_V_per_m2": -1.64, "asymmetry": 0.0}, "P2": {"Vzz_1e21_V_per_m2": -0.27, "asymmetry": 0.0}}}, "ground_state": {"method": "r²SCAN", "program": "dft", "energy_above_hull_meV_per_atom": 55, "magnetic_order": "none"}, "notes_on_the_results": {"notes": ["At W, P1 and P2, a coarser mesh of k-points may change the gradient by up to a quarter, or by 0.04 × 10²¹ V/m² where it is small.", "Where the asymmetry is near 1, Vzz's sign and axis say little."]}, "run_times": {"this_property": ["r²SCAN single point with electric field gradients (9 atoms, 3,600 k-points): 18 s on 16 vCPUs (AMD EPYC).", "r²SCAN single point with electric field gradients (9 atoms, 1,900 k-points): 36 s on 4 vCPUs (AMD EPYC).", "Together these used 7.2 vCPU-minutes."]}}